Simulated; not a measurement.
{"formula": "V2RhIr", "space_group": "P4/mmm", "property": "altermagnetism and spin splitting", "method": {"name": "r²SCAN", "program": "dft", "known_error": "Its classing of a given order agreed with a second analysis for all 137 antiferromagnets in our tests, so it is as sure as the calculated order and structure."}, "notes": ["The values leave out spin–orbit coupling."], "caution": "The crystal's structure or ground state is in some doubt; see the notes after the results.", "values": {"is_altermagnet": false, "largest_spin_moment_within_a_sphere_μB": 0.54}, "structure": {"cell": {"a": 3.872, "c": 3.623}, "sites": [["V", "2e", 0, 0.5, 0.5], ["Rh", "1a", 0, 0, 0], ["Ir", "1c", 0.5, 0.5, 0]], "relaxed_in": "r²SCAN", "starting_structure": "a calculated one from the Alexandria database"}, "ground_state": {"method": "r²SCAN", "program": "dft", "energy_above_hull_meV_per_atom": 41, "magnetic_order": "antiferromagnetic"}, "notes_on_the_results": {"notes": ["In the calculated order, spins are opposed in 3/4 of the V–V pairs at 2.74 Å and in none at 3.62 Å. The real crystal's pattern can be another.", "It isn't an altermagnet, since a translation takes one spin's atoms to the other's, which makes the two spins' bands the same at every k-point. None of the orders that were searched is one.", "The remaining notes are on the crystal's structure and ground state.", "DFT often gives a metal weak moments that the real one lacks, so this one's may not be real.", "In its magnetic order, a distortion strains the crystal by up to 0.3%, which is averaged out in the structure that is given."]}}